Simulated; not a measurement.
{"formula": "Ba3Rh2Sn3", "space_group": "Cmcm", "property": "Bader charges", "method": {"name": "r²SCAN, with Bader's analysis of the density", "program": "our DFT code", "known_error": "In our tests on over 100 crystals, our DFT code's and VASP's mean charges of an element differed by 0.01 e in the median, and by about 0.3 e at most, in perchlorates, where our DFT code's match a calculation with all the electrons."}, "notes": ["Sites are numbered by element in the order of the structure's list, and are given only where an element's atoms differ by 0.05 e or more.", "A Bader charge is not an oxidation state: in a salt it's usually smaller, and in an alloy it also counts how the atoms share the space.", "Our own script averages the atoms' charges, and gives any maximum of the density on a bond between two like atoms of a non-metal or metalloid to those atoms.", "Electrons between the atoms, as in an electride, count as an atom's unless the density has a maximum there.", "The values leave out spin–orbit coupling."], "structure": {"cell": {"a": 4.639, "b": 12.428, "c": 16.766}, "sites": [["Ba", "4c", 0, 0.1474, 0.25], ["Ba", "8f", 0, 0.4461, 0.1053], ["Rh", "8f", 0, 0.2645, 0.6079], ["Sn", "4c", 0, 0.8469, 0.25], ["Sn", "8f", 0, 0.1746, 0.0388]], "relaxed_in": "r²SCAN", "starting_structure": "a calculated one from the Alexandria database"}, "values": {"mean_charges_e": {"Ba": 1.18, "Rh": -1.09, "Sn": -0.45}, "charges_of_unlike_sites_e": {"Sn1": -0.97, "Sn2": -0.18}, "mean_basin_volumes_Å3": {"Ba": 29.4, "Rh": 27.1, "Sn": 33.0}}, "ground_state": {"method": "r²SCAN", "program": "our DFT code", "energy_above_hull_meV_per_atom": 78, "magnetic_order": "none"}, "run_times": {"this_property": ["Our DFT code, r²SCAN single point with Bader charges (16 atoms, 192 k-points): 34 s on 16 vCPUs (Intel Xeon)."]}}